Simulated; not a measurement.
{"material": "amorphous Y₀.₇Si₀.₃O₁.₄₁N₀.₁₆ on SiGe₃", "family": "amorphous insulators on silicon, germanium and other cubic channels", "design": {"channel": "SiGe3", "host": "Y", "guest": "Si", "share": 0.3, "nitrogen": 0.1}, "what": "one periodic stack of amorphous Y₀.₇Si₀.₃O₁.₄₁N₀.₁₆ and SiGe₃(001), with two interfaces", "formula": "Y35Ge64N9O85Si39", "method": "A stack is periodic, with two abrupt interfaces on SiGe₃(001), and has no native oxide, interlayer, hydrogen or fixed charge. The insulator has just enough extra anions to take the electrons of the faces' cut bonds. The channel is an unstrained, ordered cell of eight atoms, and not a random alloy. The insulator was melted and quenched between the faces by the learned potential PET-MAD, with every mass set to 25 u, under restraints that keep the channel whole, its back bonds free of anions, the anions apart and the film unpolarised. Then r²SCAN relaxed it for up to about eight steps at one k-point, with the channel's inner planes held, and lined up the two sides by the potentials at their atoms. The insulator's edges are medians over 6 cells of the glass alone, which PET-MAD quenched and r²SCAN relaxed. They are from PBE0 with 1/ε∞ of exact exchange, in one snapshot of PET-MAD's zero-point and 300 K vibrations. The channel's edges are HSE06's at r²SCAN's lattice, with the valence edge raised as spin–orbit coupling raises r²SCAN's. The code is our DFT code, but for the channel's lattice and spin–orbit shift and the glass's ε∞, which are VASP's.", "check_against_measurements": {"summary": "This method failed its check, against internal photoemission from one group on 12 channels and photoemission from seven groups on silicon. Between channels, a change in the insulator's conduction edge over the channel's valence edge was 0.68 eV off (root mean square), where 0.5 was allowed and predicting no change gives 0.70. A change of insulator was 0.69 eV off for electrons, against 0.64, and 0.87 for holes, against 0.92. Without silica, both were about twice as far off as predicting no change. Against internal photoemission, the conduction edges of insulators other than silica lay 0.5 eV too low on silicon, on average, and 0.5 eV too high on germanium. Barriers for holes were 0.7 eV too high on average, and Al₂O₃'s and HfO₂'s on silicon 0.9 to 2.3 eV too high. Nine of the alloy channels weren't compared, SiGe among them. The channel's gap, which the barrier for electrons subtracts, is unchecked, as are the density, the permittivity and the bonds.", "properties": {}}, "caveats": ["The potential feels no long-range field, and it sets where the ions near the interface end up, and so the interface's dipole. Melting eight pairs again in r²SCAN moved their mean barriers by up to 0.7 eV, and the standard errors leave that out.", "A stack has a gap if r²SCAN gives it over 0.3 eV at its one k-point. The others are averaged in, and the mean is unsound if they are the majority.", "By our own rule, a cell is partly crystallised if its cations' strongest Bragg peak is over half a perfect crystal's. Glassy ones have 0.15 to 0.4 of it, and some lie between.", "The hybrid's gaps of these glasses can miss those of real films by about 2 eV either way. Silica's is 9.9 eV against a measured 8.9 (Afanas'ev and Stesmans, 2000)."], "this_stack": {"electron_barrier_ev": 2.648, "hole_barrier_ev": 2.241, "r2scan_gap_at_one_k_point_ev": 1.233}, "mean_of_all_stacks": {"electron_barrier_ev": 2.541, "hole_barrier_ev": 2.35, "percent_with_a_gap": 90.0}, "partly_crystallised": false, "strongest_bragg_peak_of_the_cations": 0.197, "mean_atom_of_the_channel_faces": {"bonds_to_insulator_anions": 2.062, "bonds_to_insulator_cations": 0.062, "bonds_along_the_face": 0.0, "share_with_under_four_bonds": 0.0}, "largest_force_left_ev_angstrom": 0.131, "quench_ps": 14.1, "structure_from_learned_potential": {"lattice_angstrom": [[11.229, 0.0, 0.0], [0.0, 11.229, 0.0], [0.0, 0.0, 32.336]], "sites_fractional": [["Ge", 0.99, 0.9734, 0.4305], ["Ge", 0.2602, 0.2636, 0.4316], ["Ge", 0.019, 0.5356, 0.4269], ["Ge", 0.2344, 0.7442, 0.4364], ["Ge", 0.5221, 0.0093, 0.4293], ["Ge", 0.7319, 0.2258, 0.4392], ["Ge", 0.4849, 0.4844, 0.4299], ["Ge", 0.7744, 0.7643, 0.4324], ["Ge", 0.3725, 0.1205, 0.3899], ["Ge", 0.371, 0.6286, 0.3908], ["Ge", 0.8737, 0.1235, 0.3928], ["Ge", 0.8746, 0.6323, 0.3845], ["Si", 0.1293, 0.384, 0.3898], ["Si", 0.1304, 0.8719, 0.387], ["Si", 0.6327, 0.372, 0.3923], ["Si", 0.6393, 0.8782, 0.3883], ["Si", 0.2499, 0.9988, 0.347], ["Si", 0.251, 0.5024, 0.3469], ["Si", 0.7535, 0.0034, 0.3467], ["Si", 0.7491, 0.497, 0.3481], ["Ge", 0.0016, 0.2535, 0.3496], ["Ge", 0.0042, 0.7547, 0.3444], ["Ge", 0.5027, 0.2514, 0.3485], ["Ge", 0.5043, 0.7537, 0.3489], ["Ge", 0.1264, 0.1236, 0.3039], ["Ge", 0.3736, 0.3764, 0.3039], ["Ge", 0.1264, 0.6236, 0.3039], ["Ge", 0.3736, 0.8764, 0.3039], ["Ge", 0.6264, 0.1236, 0.3039], ["Ge", 0.8736, 0.3764, 0.3039], ["Ge", 0.6264, 0.6236, 0.3039], ["Ge", 0.8736, 0.8764, 0.3039], ["Ge", 0.0014, 0.9986, 0.2595], ["Ge", 0.2486, 0.2514, 0.2595], ["Ge", 0.0014, 0.4986, 0.2595], ["Ge", 0.2486, 0.7514, 0.2595], ["Ge", 0.5014, 0.9986, 0.2595], ["Ge", 0.7486, 0.2514, 0.2595], ["Ge", 0.5014, 0.4986, 0.2595], ["Ge", 0.7486, 0.7514, 0.2595], ["Ge", 0.3736, 0.1236, 0.2161], ["Ge", 0.3736, 0.6236, 0.2161], ["Ge", 0.8736, 0.1236, 0.2161], ["Ge", 0.8736, 0.6236, 0.2161], ["Si", 0.1264, 0.3764, 0.2161], ["Si", 0.1264, 0.8764, 0.2161], ["Si", 0.6264, 0.3764, 0.2161], ["Si", 0.6264, 0.8764, 0.2161], ["Si", 0.2486, 0.9986, 0.1736], ["Si", 0.2486, 0.4986, 0.1736], ["Si", 0.7486, 0.9986, 0.1736], ["Si", 0.7486, 0.4986, 0.1736], ["Ge", 0.0014, 0.2514, 0.1736], ["Ge", 0.0014, 0.7514, 0.1736], ["Ge", 0.5014, 0.2514, 0.1736], ["Ge", 0.5014, 0.7514, 0.1736], ["Ge", 0.1264, 0.1236, 0.1302], ["Ge", 0.3736, 0.3764, 0.1302], ["Ge", 0.1264, 0.6236, 0.1302], ["Ge", 0.3736, 0.8764, 0.1302], ["Ge", 0.6264, 0.1236, 0.1302], ["Ge", 0.8736, 0.3764, 0.1302], ["Ge", 0.6264, 0.6236, 0.1302], ["Ge", 0.8736, 0.8764, 0.1302], ["Ge", 0.0073, 0.9944, 0.0857], ["Ge", 0.2503, 0.2523, 0.0817], ["Ge", 0.0144, 0.4929, 0.0829], ["Ge", 0.2469, 0.7505, 0.0849], ["Ge", 0.5043, 0.0018, 0.0849], ["Ge", 0.7424, 0.2553, 0.086], ["Ge", 0.4998, 0.5051, 0.0858], ["Ge", 0.747, 0.7489, 0.0864], ["Ge", 0.3797, 0.1246, 0.0377], ["Ge", 0.3445, 0.5978, 0.043], ["Ge", 0.8654, 0.1146, 0.0493], ["Ge", 0.8734, 0.6167, 0.0448], ["Si", 0.1402, 0.3753, 0.0317], ["Si", 0.1296, 0.8768, 0.0374], ["Si", 0.6306, 0.3892, 0.0406], ["Si", 0.6247, 0.8725, 0.0429], ["Si", 0.2869, 0.9712, 0.9965], ["Si", 0.2433, 0.4438, 0.9651], ["Si", 0.7692, 0.9802, 0.0041], ["Si", 0.7947, 0.4711, 0.9982], ["Ge", 0.9851, 0.238, 0.0056], ["Ge", 0.9641, 0.7657, 0.0], ["Ge", 0.4861, 0.289, 0.9959], ["Ge", 0.4723, 0.7469, 0.011], ["O", 0.7335, 0.0609, 0.9654], ["O", 0.399, 0.9414, 0.7922], ["Y", 0.5893, 0.7985, 0.9089], ["O", 0.9986, 0.8952, 0.6501], ["O", 0.0612, 0.4514, 0.5972], ["O", 0.6674, 0.3831, 0.7999], ["Si", 0.203, 0.2675, 0.7047], ["O", 0.6648, 0.2521, 0.704], ["N", 0.5234, 0.4383, 0.5588], ["Si", 0.8642, 0.6151, 0.9199], ["O", 0.8355, 0.2061, 0.8982], ["O", 0.218, 0.6438, 0.6075], ["Y", 0.6229, 0.6146, 0.5252], ["O", 0.8037, 0.9574, 0.7189], ["O", 0.5153, 0.1922, 0.7804], ["O", 0.1438, 0.6799, 0.7847], ["O", 0.7728, 0.4688, 0.5301], ["Y", 0.076, 0.2887, 0.7875], ["O", 0.3677, 0.8531, 0.9863], ["O", 0.6472, 0.378, 0.6252], ["O", 0.9144, 0.4704, 0.4613], ["Y", 0.6817, 0.0955, 0.7447], ["O", 0.316, 0.8672, 0.8932], ["O", 0.3389, 0.2179, 0.5566], ["Y", 0.4004, 0.7305, 0.5971], ["Si", 0.6968, 0.8807, 0.5722], ["O", 0.9016, 0.8508, 0.4549], ["Si", 0.5331, 0.4645, 0.6101], ["O", 0.6957, 0.9592, 0.5286], ["Y", 0.9535, 0.0595, 0.611], ["O", 0.2528, 0.2073, 0.8], ["O", 0.5431, 0.6891, 0.9661], ["N", 0.4608, 0.4324, 0.7627], ["O", 0.5543, 0.8114, 0.8441], ["O", 0.9208, 0.1462, 0.6706], ["Y", 0.0704, 0.4927, 0.6759], ["Y", 0.3493, 0.1009, 0.7578], ["N", 0.2569, 0.8223, 0.4847], ["Y", 0.8107, 0.3061, 0.6634], ["Y", 0.9723, 0.0532, 0.725], ["O", 0.5402, 0.5968, 0.8871], ["O", 0.1505, 0.1489, 0.7269], ["Y", 0.9099, 0.7533, 0.6027], ["O", 0.1973, 0.362, 0.9267], ["O", 0.1461, 0.9336, 0.8173], ["O", 0.0965, 0.2104, 0.5793], ["O", 0.2078, 0.6117, 0.702], ["O", 0.7787, 0.7103, 0.8959], ["Si", 0.3537, 0.0009, 0.9089], ["Y", 0.8728, 0.7931, 0.6964], ["Y", 0.6876, 0.31, 0.5619], ["O", 0.3457, 0.1065, 0.8751], ["N", 0.5469, 0.6115, 0.6227], ["O", 0.7202, 0.9473, 0.8893], ["N", 0.4896, 0.9477, 0.481], ["O", 0.6999, 0.6863, 0.4696], ["O", 0.6624, 0.952, 0.7915], ["Y", 0.2775, 0.2923, 0.8582], ["Y", 0.2807, 0.5362, 0.7617], ["O", 0.0435, 0.8852, 0.8931], ["O", 0.4607, 0.3608, 0.8419], ["O", 0.4521, 0.7555, 0.5318], ["Y", 0.5302, 0.0185, 0.8379], ["N", 0.8674, 0.2701, 0.5941], ["O", 0.039, 0.6633, 0.5552], ["Y", 0.1723, 0.7447, 0.9236], ["Si", 0.4187, 0.0946, 0.5652], ["O", 0.0024, 0.6641, 0.654], ["O", 0.4996, 0.9929, 0.9151], ["O", 0.1512, 0.3024, 0.6595], ["O", 0.9685, 0.6913, 0.9495], ["Y", 0.3088, 0.2615, 0.6232], ["O", 0.5149, 0.0047, 0.72], ["O", 0.3779, 0.3683, 0.4448], ["O", 0.5711, 0.8809, 0.597], ["O", 0.7447, 0.748, 0.5599], ["O", 0.8864, 0.3648, 0.9837], ["O", 0.6504, 0.1675, 0.8475], ["Y", 0.7966, 0.5117, 0.7558], ["Y", 0.1684, 0.0945, 0.5275], ["Y", 0.9921, 0.3263, 0.915], ["Y", 0.165, 0.7703, 0.668], ["O", 0.8036, 0.9372, 0.5998], ["O", 0.1835, 0.674, 0.8664], ["Y", 0.8177, 0.2555, 0.8306], ["O", 0.4339, 0.1027, 0.6156], ["Y", 0.0588, 0.8183, 0.5089], ["O", 0.4051, 0.6817, 0.7869], ["Y", 0.541, 0.8196, 0.761], ["O", 0.6479, 0.5406, 0.6978], ["O", 0.2275, 0.5046, 0.5418], ["O", 0.5487, 0.1293, 0.5409], ["O", 0.5663, 0.2984, 0.9474], ["N", 0.6317, 0.1099, 0.4588], ["Si", 0.5235, 0.3335, 0.7969], ["O", 0.8702, 0.8903, 0.9823], ["O", 0.049, 0.2771, 0.8542], ["O", 0.7618, 0.5443, 0.9545], ["O", 0.9877, 0.3592, 0.5272], ["O", 0.2271, 0.2356, 0.4832], ["Y", 0.2884, 0.801, 0.8264], ["O", 0.7623, 0.7032, 0.65], ["Y", 0.7648, 0.8365, 0.8333], ["O", 0.0657, 0.0105, 0.476], ["O", 0.4991, 0.5217, 0.4818], ["O", 0.7913, 0.2807, 0.4881], ["Si", 0.0286, 0.7523, 0.7698], ["O", 0.3448, 0.2382, 0.6969], ["Y", 0.5223, 0.378, 0.7005], ["O", 0.9148, 0.0004, 0.8434], ["Si", 0.5968, 0.0353, 0.5042], ["O", 0.1956, 0.4423, 0.8159], ["Si", 0.0285, 0.9121, 0.8435], ["O", 0.9653, 0.7936, 0.8154], ["O", 0.0472, 0.9453, 0.5578], ["Y", 0.5529, 0.5076, 0.9409], ["N", 0.3408, 0.9795, 0.5453], ["O", 0.1669, 0.3833, 0.7318], ["Si", 0.9988, 0.322, 0.5768], ["Y", 0.5001, 0.9425, 0.6577], ["O", 0.0079, 0.1613, 0.9584], ["O", 0.0511, 0.8525, 0.7338], ["Y", 0.8967, 0.0189, 0.9156], ["O", 0.8996, 0.4383, 0.7003], ["Si", 0.1377, 0.5674, 0.574], ["O", 0.1057, 0.6488, 0.4538], ["O", 0.8893, 0.1734, 0.7713], ["O", 0.4219, 0.4073, 0.6381], ["O", 0.2695, 0.0282, 0.9502], ["Y", 0.6477, 0.1495, 0.9137], ["Y", 0.543, 0.5774, 0.8206], ["Si", 0.3834, 0.8706, 0.51], ["O", 0.3392, 0.8457, 0.6473], ["O", 0.388, 0.4134, 0.9747], ["Y", 0.3648, 0.3955, 0.5172], ["N", 0.9383, 0.5121, 0.8943], ["O", 0.9239, 0.6702, 0.7491], ["O", 0.5727, 0.7689, 0.6908], ["O", 0.6845, 0.6733, 0.7871], ["Y", 0.051, 0.5497, 0.8384], ["Si", 0.6309, 0.6535, 0.6655], ["O", 0.9264, 0.4313, 0.7977], ["O", 0.2323, 0.5836, 0.9567], ["Si", 0.871, 0.4017, 0.5017]]}, "structure_after_r2scan": {"lattice_angstrom": [[11.229, 0.0, 0.0], [0.0, 11.229, 0.0], [0.0, 0.0, 32.336]], "sites_fractional": [["Ge", 0.9857, 0.9712, 0.4307], ["Ge", 0.2571, 0.2616, 0.4315], ["Ge", 0.0164, 0.5324, 0.4273], ["Ge", 0.2289, 0.7411, 0.4371], ["Ge", 0.5167, 0.0081, 0.4298], ["Ge", 0.7264, 0.2226, 0.4396], ["Ge", 0.4805, 0.4796, 0.4296], ["Ge", 0.7697, 0.7635, 0.4323], ["Ge", 0.3689, 0.1187, 0.3901], ["Ge", 0.3691, 0.6271, 0.3918], ["Ge", 0.8706, 0.1225, 0.3937], ["Ge", 0.8718, 0.6299, 0.3852], ["Si", 0.1278, 0.3824, 0.39], ["Si", 0.1269, 0.8699, 0.3878], ["Si", 0.6298, 0.3699, 0.3928], ["Si", 0.635, 0.8788, 0.3889], ["Si", 0.2473, 0.9961, 0.3468], ["Si", 0.2502, 0.5018, 0.3469], ["Si", 0.7516, 0.002, 0.3466], ["Si", 0.7475, 0.495, 0.3477], ["Ge", 0.9997, 0.2518, 0.3494], ["Ge", 0.002, 0.7524, 0.3444], ["Ge", 0.5008, 0.2495, 0.3483], ["Ge", 0.5024, 0.7521, 0.3487], ["Ge", 0.1264, 0.1236, 0.3039], ["Ge", 0.3736, 0.3764, 0.3039], ["Ge", 0.1264, 0.6236, 0.3039], ["Ge", 0.3736, 0.8764, 0.3039], ["Ge", 0.6264, 0.1236, 0.3039], ["Ge", 0.8736, 0.3764, 0.3039], ["Ge", 0.6264, 0.6236, 0.3039], ["Ge", 0.8736, 0.8764, 0.3039], ["Ge", 0.0014, 0.9986, 0.2595], ["Ge", 0.2486, 0.2514, 0.2595], ["Ge", 0.0014, 0.4986, 0.2595], ["Ge", 0.2486, 0.7514, 0.2595], ["Ge", 0.5014, 0.9986, 0.2595], ["Ge", 0.7486, 0.2514, 0.2595], ["Ge", 0.5014, 0.4986, 0.2595], ["Ge", 0.7486, 0.7514, 0.2595], ["Ge", 0.3736, 0.1236, 0.2161], ["Ge", 0.3736, 0.6236, 0.2161], ["Ge", 0.8736, 0.1236, 0.2161], ["Ge", 0.8736, 0.6236, 0.2161], ["Si", 0.1264, 0.3764, 0.2161], ["Si", 0.1264, 0.8764, 0.2161], ["Si", 0.6264, 0.3764, 0.2161], ["Si", 0.6264, 0.8764, 0.2161], ["Si", 0.2486, 0.9986, 0.1736], ["Si", 0.2486, 0.4986, 0.1736], ["Si", 0.7486, 0.9986, 0.1736], ["Si", 0.7486, 0.4986, 0.1736], ["Ge", 0.0014, 0.2514, 0.1736], ["Ge", 0.0014, 0.7514, 0.1736], ["Ge", 0.5014, 0.2514, 0.1736], ["Ge", 0.5014, 0.7514, 0.1736], ["Ge", 0.1264, 0.1236, 0.1302], ["Ge", 0.3736, 0.3764, 0.1302], ["Ge", 0.1264, 0.6236, 0.1302], ["Ge", 0.3736, 0.8764, 0.1302], ["Ge", 0.6264, 0.1236, 0.1302], ["Ge", 0.8736, 0.3764, 0.1302], ["Ge", 0.6264, 0.6236, 0.1302], ["Ge", 0.8736, 0.8764, 0.1302], ["Ge", 0.0053, 0.995, 0.0864], ["Ge", 0.2486, 0.2527, 0.0826], ["Ge", 0.0124, 0.493, 0.0837], ["Ge", 0.2471, 0.7506, 0.0855], ["Ge", 0.503, 0.0025, 0.0853], ["Ge", 0.7416, 0.2555, 0.0869], ["Ge", 0.4971, 0.5072, 0.0863], ["Ge", 0.7458, 0.7495, 0.0873], ["Ge", 0.3753, 0.1234, 0.0385], ["Ge", 0.3378, 0.5939, 0.0433], ["Ge", 0.8613, 0.1133, 0.05], ["Ge", 0.8693, 0.6151, 0.0462], ["Si", 0.135, 0.3745, 0.0334], ["Si", 0.1261, 0.8747, 0.0383], ["Si", 0.6257, 0.388, 0.0419], ["Si", 0.6205, 0.8692, 0.0436], ["Si", 0.2829, 0.9686, 0.998], ["Si", 0.2336, 0.4399, 0.9671], ["Si", 0.7643, 0.9785, 0.0057], ["Si", 0.7883, 0.4702, 0.0], ["Ge", 0.9808, 0.2362, 0.0066], ["Ge", 0.959, 0.7627, 0.0017], ["Ge", 0.4802, 0.2882, 0.9976], ["Ge", 0.468, 0.7425, 0.0128], ["O", 0.7282, 0.057, 0.9666], ["O", 0.383, 0.9364, 0.792], ["Y", 0.5769, 0.7962, 0.9101], ["O", 0.9872, 0.8894, 0.6513], ["O", 0.0529, 0.4467, 0.5977], ["O", 0.6509, 0.3785, 0.8008], ["Si", 0.187, 0.2622, 0.7047], ["O", 0.6515, 0.2499, 0.7055], ["N", 0.5161, 0.4376, 0.5588], ["Si", 0.854, 0.6132, 0.9214], ["O", 0.8245, 0.202, 0.898], ["O", 0.2059, 0.6393, 0.6084], ["Y", 0.6161, 0.6132, 0.5246], ["O", 0.7884, 0.9506, 0.7207], ["O", 0.4993, 0.1863, 0.782], ["O", 0.1309, 0.6748, 0.7852], ["O", 0.7683, 0.4673, 0.5307], ["Y", 0.061, 0.2843, 0.7879], ["O", 0.3683, 0.8543, 0.9892], ["O", 0.6352, 0.374, 0.626], ["O", 0.9111, 0.4698, 0.4622], ["Y", 0.6654, 0.09, 0.7446], ["O", 0.3019, 0.862, 0.8943], ["O", 0.3299, 0.2144, 0.5566], ["Y", 0.3893, 0.7239, 0.5972], ["Si", 0.6866, 0.878, 0.5731], ["O", 0.8968, 0.8487, 0.4546], ["Si", 0.5214, 0.4604, 0.6102], ["O", 0.6865, 0.9568, 0.5297], ["Y", 0.945, 0.0538, 0.6119], ["O", 0.2378, 0.2018, 0.8003], ["O", 0.533, 0.6834, 0.9668], ["N", 0.4461, 0.4271, 0.7623], ["O", 0.5405, 0.8111, 0.8457], ["O", 0.9044, 0.138, 0.6718], ["Y", 0.0555, 0.4879, 0.6763], ["Y", 0.3341, 0.0974, 0.7574], ["N", 0.2496, 0.8182, 0.4857], ["Y", 0.7978, 0.2998, 0.6641], ["Y", 0.9567, 0.0475, 0.7265], ["O", 0.5291, 0.5939, 0.8877], ["O", 0.1347, 0.1438, 0.7275], ["Y", 0.8991, 0.7485, 0.6024], ["O", 0.1853, 0.3577, 0.9293], ["O", 0.1305, 0.9237, 0.8184], ["O", 0.0884, 0.2062, 0.5806], ["O", 0.1918, 0.6072, 0.7025], ["O", 0.7672, 0.7082, 0.8984], ["Si", 0.3402, 0.9957, 0.9097], ["Y", 0.8603, 0.7878, 0.6968], ["Y", 0.6803, 0.3103, 0.5619], ["O", 0.3302, 0.1014, 0.8762], ["N", 0.5322, 0.6062, 0.6248], ["O", 0.7095, 0.9435, 0.8917], ["N", 0.4828, 0.9451, 0.4813], ["O", 0.6985, 0.6881, 0.471], ["O", 0.6455, 0.9494, 0.7924], ["Y", 0.2611, 0.2874, 0.8583], ["Y", 0.2672, 0.5309, 0.7615], ["O", 0.0289, 0.8763, 0.8941], ["O", 0.4441, 0.3582, 0.842], ["O", 0.4452, 0.7526, 0.5324], ["Y", 0.5115, 0.0173, 0.8376], ["N", 0.8585, 0.2682, 0.595], ["O", 0.0298, 0.6584, 0.5557], ["Y", 0.1585, 0.7358, 0.9233], ["Si", 0.4095, 0.0917, 0.5656], ["O", 0.9877, 0.6583, 0.654], ["O", 0.4861, 0.9889, 0.9158], ["O", 0.1336, 0.2966, 0.6599], ["O", 0.9588, 0.6884, 0.9515], ["Y", 0.2911, 0.2574, 0.6225], ["O", 0.4996, 0.0004, 0.7203], ["O", 0.3758, 0.3633, 0.4457], ["O", 0.5613, 0.8789, 0.598], ["O", 0.7334, 0.7447, 0.5612], ["O", 0.881, 0.3651, 0.9865], ["O", 0.6346, 0.1631, 0.8492], ["Y", 0.7816, 0.5057, 0.7557], ["Y", 0.1603, 0.0921, 0.5275], ["Y", 0.9816, 0.3226, 0.9154], ["Y", 0.1526, 0.7637, 0.6667], ["O", 0.7944, 0.9329, 0.6008], ["O", 0.173, 0.6654, 0.8665], ["Y", 0.7992, 0.2536, 0.8307], ["O", 0.4208, 0.0999, 0.6162], ["Y", 0.051, 0.8154, 0.509], ["O", 0.3928, 0.6769, 0.7877], ["Y", 0.5267, 0.8155, 0.7608], ["O", 0.6358, 0.5381, 0.6992], ["O", 0.2211, 0.5001, 0.543], ["O", 0.5402, 0.126, 0.5421], ["O", 0.5587, 0.2927, 0.9493], ["N", 0.624, 0.1093, 0.46], ["Si", 0.5065, 0.3295, 0.797], ["O", 0.8665, 0.8884, 0.9853], ["O", 0.0433, 0.2735, 0.8556], ["O", 0.7532, 0.5415, 0.9564], ["O", 0.9807, 0.3534, 0.5278], ["O", 0.2209, 0.231, 0.4828], ["Y", 0.2755, 0.7949, 0.8267], ["O", 0.749, 0.6994, 0.6507], ["Y", 0.7484, 0.8342, 0.8338], ["O", 0.0566, 0.0071, 0.4773], ["O", 0.4955, 0.5182, 0.4814], ["O", 0.7847, 0.2799, 0.4883], ["Si", 0.0141, 0.7452, 0.7706], ["O", 0.3287, 0.2338, 0.6969], ["Y", 0.5087, 0.3748, 0.6999], ["O", 0.8998, 0.9893, 0.8438], ["Si", 0.5887, 0.033, 0.5047], ["O", 0.1796, 0.4382, 0.8153], ["Si", 0.0132, 0.9008, 0.8443], ["O", 0.9507, 0.7812, 0.8171], ["O", 0.0392, 0.9397, 0.5591], ["Y", 0.5432, 0.5036, 0.9411], ["N", 0.333, 0.9764, 0.5456], ["O", 0.1519, 0.3775, 0.7323], ["Si", 0.9904, 0.3176, 0.5774], ["Y", 0.4856, 0.9394, 0.6576], ["O", 0.9962, 0.1606, 0.959], ["O", 0.0335, 0.8484, 0.7358], ["Y", 0.8857, 0.0148, 0.9155], ["O", 0.8867, 0.4302, 0.7017], ["Si", 0.1283, 0.5625, 0.5742], ["O", 0.1016, 0.6451, 0.4546], ["O", 0.8738, 0.1686, 0.7726], ["O", 0.4086, 0.4006, 0.637], ["O", 0.2599, 0.0228, 0.9518], ["Y", 0.6363, 0.1416, 0.9149], ["Y", 0.5299, 0.5726, 0.821], ["Si", 0.3764, 0.8678, 0.5105], ["O", 0.3272, 0.8396, 0.6471], ["O", 0.3788, 0.4075, 0.9761], ["Y", 0.3596, 0.3934, 0.5173], ["N", 0.9291, 0.5103, 0.8959], ["O", 0.9106, 0.6625, 0.7496], ["O", 0.5598, 0.7655, 0.6916], ["O", 0.6706, 0.6711, 0.7882], ["Y", 0.0358, 0.5455, 0.8382], ["Si", 0.6178, 0.6499, 0.6663], ["O", 0.9088, 0.4244, 0.7994], ["O", 0.2237, 0.5796, 0.9578], ["Si", 0.8655, 0.3994, 0.502]]}, "definitions": "The barrier for holes is the channel's valence edge less the insulator's, and that for electrons is the insulator's conduction edge less the channel's. By our own rule, the glass's valence edge passes over one filled level for every 20 anions, which in oxides usually puts it 0.2 to 0.7 eV under the highest, and with nitrogen can put it further. Its conduction edge passes over up to as many empty levels that are spread over fewer than ten atoms.", "run_times": ["r²SCAN and HSE06 on the channel's crystal in our DFT code (8 atoms): 227 s on 16 vCPUs (AMD EPYC).", "melt, quench and vibrations of the glass with PET-MAD, 6 runs (103 atoms): 1,673 to 2,345 s each on 4 vCPUs (AMD EPYC).", "r²SCAN relaxation of the glass in our DFT code, 6 runs (103 atoms): 147 to 451 s each on 16 vCPUs (AMD EPYC, Intel Xeon).", "levels of the glass in our DFT code, once with HSE06 and twice with dielectric-dependent PBE0, 6 runs (103 atoms): 207 to 325 s each on 16 vCPUs (AMD EPYC, Intel Xeon).", "melt and quench of the insulator on the channel with PET-MAD, 10 runs (232 atoms): 556 to 2,090 s each on 16 vCPUs (AMD EPYC, Intel Xeon).", "r²SCAN relaxation of the stack in our DFT code, 10 runs (232 atoms): 200 to 731 s each on 16 vCPUs (AMD EPYC, Intel Xeon)."]}